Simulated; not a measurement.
{"formula": "Tl2PbNpCl8", "space_group": "P2/m", "property": "orbital make-up of the electronic states", "method": {"name": "r²SCAN+U (U = 1 eV on Np), with Löwdin's projections of the states", "program": "dft", "known_error": "We haven't tested it with a U on an f shell, and without a U another choice of orbitals often changes a share by 10 to 60% of itself, and typically moves a centre by 0.1 eV, or by 0.3 for an early metal's d and 0.7 for a metal's p."}, "notes": ["The DFT code projects the states on free atoms' orbitals, made orthogonal by Löwdin's method, and our own script averages over energy, so counts and shares are approximate.", "A shell's centre is the mean energy of the middle 80% of its filled states, over all its element's atoms, and its marks are the means around their 10% and 90% points. Its count includes its share of the bonds, so a formally empty shell has one too.", "Energies are from the valence-band top, and states are counted down to −12 eV, or −17 for Tl 6s, Tl 6p, Pb 6s, Pb 6p, Np 6d and Cl 3p. A shell may have gaps between its marks, so its centre is a mean and needn't be a level. Weight in a distant band can pull a mark far out, and the centre too.", "The U lowers the filled states of the shell that it acts on and raises the empty ones, so these figures depend on its size.", "In reality the 5f states of Np are much changed by spin–orbit coupling and by correlation, which are left out, so their figures are only a rough guide.", "The shares of the highest filled and the lowest empty state are means over any states that are degenerate with them. Those within 0.3 eV can differ, since a flatter band nearby can outweigh that state.", "The rest of the states lies in shells that aren't named, such as most elements' outer s, or in no orbital, as between the atoms. Most metals' empty p shells aren't projected on, so their neighbours' counts and shares take in part of that weight.", "The d shell of Np is wide enough to take in part of the neighbours' states, so its weight in the filled states can be too high.", "These states are calculated without spin–orbit coupling, which would split Pb 6p and Tl 6p.", "The remaining notes are on the crystal's structure and ground state.", "The ground state's moments on neptunium are the spins alone, without the orbital moments that spin–orbit coupling brings. The real moments on neptunium, and their order, may be quite different, or they may vanish.", "r²SCAN+U can choose the wrong magnetic order, or give one to a crystal that really has none."], "caution": "The crystal's structure or ground state is in some doubt; see the notes after the results.", "structure": {"cell": {"a": 7.26, "b": 8.675, "c": 6.672, "beta": 93.44}, "sites": [["Tl", "2i", 0, 0.2486, 0], ["Pb", "1g", 0.5, 0, 0.5], ["Np", "1h", 0.5, 0.5, 0.5], ["Cl", "2m", 0.2588, 0, 0.1523], ["Cl", "2n", 0.3099, 0.5, 0.1633], ["Cl", "4o", 0.2884, 0.275, 0.6274]], "relaxed_in": "r²SCAN+U (U = 1 eV on Np)", "starting_structure": "a calculated one from the Alexandria database"}, "values": {"filled_shells": {"Tl 6s": {"electrons_per_atom": 1.9, "centre_eV": -3.17, "lower_mark_eV": -4.5, "upper_mark_eV": -0.4}, "Tl 6p": {"electrons_per_atom": 0.7, "centre_eV": null, "lower_mark_eV": null, "upper_mark_eV": -1.1}, "Pb 6s": {"electrons_per_atom": 2.0, "centre_eV": -6.5, "lower_mark_eV": -7.6, "upper_mark_eV": -1.1}, "Pb 6p": {"electrons_per_atom": 1.2, "centre_eV": null, "lower_mark_eV": null, "upper_mark_eV": -1.7}, "Np 6d": {"electrons_per_atom": 2.1, "centre_eV": null, "lower_mark_eV": null, "upper_mark_eV": -2.3}, "Np 5f": {"electrons_per_atom": 3.8, "centre_eV": -1.64, "lower_mark_eV": -2.6, "upper_mark_eV": -1.0}, "Cl 3p": {"electrons_per_atom": 5.4, "centre_eV": -2.25, "lower_mark_eV": -3.6, "upper_mark_eV": -1.0}}, "shares_within_0.3_eV_of_the_valence_band_top_percent": {"Cl 3p": 63, "Tl 6s": 23, "Pb 6s": 5, "Np 5f": 5, "Tl 6p": 2, "Np 6d": 1, "the rest": 1}, "shares_within_0.3_eV_of_the_conduction_band_bottom_percent": {"Np 5f": 84, "Cl 3p": 13, "Tl 6p": 1, "the rest": 2}, "shares_of_the_highest_filled_state_percent": {"Cl 3p": 62, "Tl 6s": 21, "Pb 6s": 8, "Np 5f": 8, "Tl 6p": 1, "the rest": 1}, "shares_of_the_lowest_empty_state_percent": {"Np 5f": 86, "Cl 3p": 12, "the rest": 2}, "other_spins_edge_below_the_valence_band_top_eV": 0.18, "other_spins_edge_above_the_conduction_band_bottom_eV": 0.69, "top_and_bottom_have_opposite_spins": false}, "ground_state": {"method": "r²SCAN+U", "program": "dft", "energy_above_hull_meV_per_atom": 62, "magnetic_order": "ferromagnetic", "kind_of_order_is_decided_in_this_method": false}, "notes_on_the_results": {"notes": ["Part of Tl 6p lies far down, among the s bands, which pull its lower mark down to −14.2 eV, and can pull its centre too, which comes out at −4.63 eV, so neither is given as a value.", "Part of Pb 6p lies far down, among the s bands, which pull its lower mark down to −14.2 eV, and can pull its centre too, which comes out at −4.34 eV, so neither is given as a value.", "Part of Np 6d lies far down, among the s bands, which pull its lower mark down to −14.8 eV, and can pull its centre too, which comes out at −5.30 eV, so neither is given as a value.", "The remaining notes are on the crystal's structure and ground state.", "The magnetic order is undecided, since the lowest states are too close to rank with confidence.", "The gap depends on the order: in r²SCAN+U and on the same k-points, another state, with opposed spins and no net moment, has a gap that is 0.06 eV wider.", "The electrons with a U may settle in several states, and this is the lowest that a search found in this cell."]}, "run_times": {"this_property": ["r²SCAN+U single point with density of states (12 atoms, 48 k-points, 504-point k-mesh for the density of states, spin-polarised): 74 s on 16 vCPUs (Intel Xeon)."]}}